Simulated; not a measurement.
{"formula": "TiB2", "space_group": "P6/mmm", "property": "relaxed structure and ground state", "method": {"name": "PBE", "program": "VASP 6.6.1", "in_general": "The crystal is relaxed with density functional theory in VASP, a plane-wave PAW code, using PBE, a GGA functional, with spin. DFT starts from a learned potential's guess (PET-MAD or PET-OMat) where that lies near the starting structure, and from the starting structure too where the guess goes far. A few collinear magnetic orders are tried wherever a moment survives, and the relaxation keeps the starting symmetry unless such an order lowers it. All this is at 0 K, for perfectly ordered crystals, without zero-point energy, spin–orbit coupling, a Hubbard U or long-range dispersion forces. VASP gives the energies, forces and stresses, and our own optimiser moves the atoms and the cell, with the stress corrected for the finite cutoff."}, "values": {"volume_Å3_per_atom": 8.55, "density_g_per_cm3": 4.5, "formation_energy_eV_per_atom": -1.067, "band_gap_eV": 0.0, "magnetic_order": "none"}, "structure": {"cell": {"a": 3.032, "c": 3.224}, "sites": [["Ti", "1a", 0, 0, 0], ["B", "2d", "1/3", "2/3", 0.5]], "relaxed_in": "PBE", "starting_structure": "a measured one from the Crystallography Open Database", "before_relaxation": {"space_group": "P6/mmm", "cell": {"a": 3.029, "c": 3.228}, "sites": [["Ti", "1a", 0, 0, 0], ["B", "2d", "1/3", "2/3", 0.5]]}}, "measured": ["Measured at an unlisted temperature: a = 3.029 Å and c = 3.228 Å (Möhr et al., Zeitschrift für anorganische und allgemeine Chemie, 1996; COD 2002799). The relaxed volume is 0.1% larger."], "notes_on_the_results": {"notes": ["Relaxed TiB₂: space group P6/mmm, 3 atoms in the primitive cell, 8.55 Å³ per atom, 4.50 g/cm³", "Neighbours: Ti has 12 B at 2.38 Å and 8 Ti (6 at 3.03 and 2 at 3.22 Å). B has 3 B at 1.75 Å and 6 Ti at 2.38 Å.", "Formation energy: −1.067 eV per atom, from hcp Ti (space group P6_3/mmc) and α-rhombohedral B (space group R-3m).", "Magnetism: no moments. No lower state came from starting with parallel spins.", "Band gap (PBE): none, so it is a metal. Its electrons could fill whole bands, but these overlap the next by at least 0.73 eV. The density of states at the Fermi level, averaged over about 0.1 eV, is 0.13 per eV per atom."]}, "run_times": {"this_calculation": ["VASP, PBE single point, 3 runs (3 atoms, light settings): from 7 s (6×6×6 k-mesh, spin-polarised) to 11 s (1,210 k-points, spin-polarised) on 16 vCPUs, summing to 25 s.", "The learned potential PET-OMat, finite-difference Hessian to precondition DFT's relaxation, 2 runs (3 atoms): 11 to 14 s each on 4 vCPUs (Intel Xeon).", "VASP, PBE relaxation, 2 runs (3 atoms, 2 steps): 13 s (900 k-points) and 24 s (5,100 k-points) on 16 vCPUs.", "VASP, PBE single point with band energies (3 atoms, 2,028 k-points, bands at 317 k-points): 15 s on 16 vCPUs (Intel Xeon).", "Together these used 22 vCPU-minutes."]}}